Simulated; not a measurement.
{"formula": "Ba2MnGe2O7", "space_group": "P-42_1m", "property": "piezoelectric response", "method": {"name": "r²SCAN+U (U = 1.7 eV on Mn), from the Berry phases and stresses of strained cells, the Born charges and the vibrations at Γ, at 0 K, with those charges from Berry phases, and with the electronic permittivity in HSE06, in its magnetic order", "program": "dft", "known_error": "In our tests of r²SCAN on three crystals like wurtzite, d₃₃ was 2 to 20% from the measured one, and a soft crystal's coefficients, or those whose electrons' and atoms' parts largely cancel, can be much further off; none of those tests was on a magnet."}, "notes": ["Perturbation theory here doesn't take r²SCAN with spin, so the electronic permittivity, on which k² and g rest in part, is HSE06's. In our tests HSE06's electronic permittivity was 5% below the measured one in MnO, and 7 to 25% below PBEsol+U's in four oxides.", "The coefficients are the independent ones of one domain, in Voigt's notation, with x along a and y in the plane of a and b. e is for a held strain, and d for a free crystal. Both change sign in the inverted crystal.", "The remaining notes are on the crystal's structure and ground state.", "In our tests on oxides of divalent Mn or Ni, the gap in r²SCAN with a U was mostly too narrow, by up to 1.8 eV.", "r²SCAN+U can choose the wrong magnetic order, or give one to a crystal that really has none."], "caution": "Some of these results are doubtful; see the notes after them.", "values": {"largest_longitudinal_e_C_per_m2": 0.04, "largest_longitudinal_d_pC_per_N": 0.7, "largest_shear_d_pC_per_N": 2.8, "size_of_hydrostatic_d_pC_per_N": 0.0, "largest_longitudinal_g_mV_m_per_N": 8.3, "largest_thickness_coupling_k2_percent": 0.0, "largest_shear_thickness_coupling_k2_percent": 0.3, "largest_clamped_film_e31f_C_per_m2": 0.1, "largest_harvesting_figure_GPa": 0.14, "e_C_per_m2": {"e14": 0.09, "e36": -0.07}, "d_pC_per_N": {"d14": 2.8, "d36": -2.1}, "elastic_constants_GPa": {"C11": 121, "C12": 66.8, "C13": 54.7, "C33": 114, "C44": 31.5, "C66": 35.9}}, "structure": {"cell": {"a": 8.522, "c": 5.531}, "sites": [["Ba", "4e", 0.1656, 0.6656, 0.4922], ["Mn", "2a", 0, 0, 0], ["Ge", "4e", 0.361, 0.861, 0.0448], ["O", "2c", 0, 0.5, 0.8372], ["O", "4e", 0.3618, 0.8618, 0.7329], ["O", "8f", 0.0784, 0.1891, 0.8062]], "relaxed_in": "r²SCAN+U (U = 1.7 eV on Mn)", "starting_structure": "a calculated one from the Materials Project"}, "ground_state": {"method": "r²SCAN+U", "program": "dft", "energy_above_hull_meV_per_atom": 0, "magnetic_order": "antiferromagnetic"}, "notes_on_the_results": {"notes": ["The longitudinal e is largest in size along (x, y, z) = (0.58, 0.58, 0.58), at +0.04 C/m². Of that, +0.08 comes from the electrons with the atoms held, and −0.04 from the atoms' shifts.", "A plate's most nearly longitudinal thickness vibration has a coupling k² of under 0.1%, however the plate is cut. A shear thickness vibration's k² is up to 0.3%, with the normal along the lattice's [110]. Its motion is along (x, y, z) = (0.00, 0.00, 1.00), with an e of 0.09 C/m² in size and a stiffness at zero field of 31.5 GPa. The static permittivity along that normal is 9.7.", "In a film that its substrate holds in the plane, the transverse coefficient e₃₁,f, which is the charge on its faces for a stretch in the plane, is up to 0.10 C/m² in size, with the film's normal along (x, y, z) = (0.49, 0.49, 0.72). With that normal, e₃₁,f is −0.10 C/m² for a stretch along (x, y, z) = (−0.51, −0.51, 0.69), against +0.04 for one across that. Of the −0.10, −0.07 comes from the electrons with the atoms held, and −0.03 from the atoms' shifts. The harvesting figure e₃₁,f²/ε is up to 0.14 GPa, with the normal along (x, y, z) = (0.47, 0.47, 0.75), where the film's relative permittivity is 8.6.", "In size, the largest longitudinal d is 0.7 pC/N, along (x, y, z) = (0.58, 0.58, 0.58). The largest voltage coefficient g of a plate with electrodes on its faces, which is d over the free crystal's permittivity, both along its normal, is 8.3 mV m/N, along (x, y, z) = (0.56, 0.56, 0.61). The largest shear coefficient of any cut is 2.8 pC/N in size, with the field along a, and the shear in the plane normal to the field. The crystal isn't polar, so an equal pressure on all sides gives no polarisation.", "No total e here reaches 0.1 C/m², and two programs' values can differ by 0.02 C/m², so e and the figures that follow from it are rough.", "For comparison, the crystal was relaxed again and calculated wholly in PBEsol, with a U of 3.9 eV on Mn. Its volume there is 1.3% smaller. Its gap on the k-mesh is then 2.51 eV. That gives a largest longitudinal e of 0.05 C/m² and d of 1.0 pC/N. That relaxation, and any run in PBEsol with phonons or Berry phases, count in this record's times, but not in its values."]}, "run_times": {"this_property": ["r²SCAN+U finite-difference Γ-point phonons with their ground state (24 atoms, 54 k-points, spin-polarised): 23 min on 16 vCPUs (Intel Xeon).", "r²SCAN+U single point with Berry-phase polarisation, 29 runs (24 atoms, spin-polarised): from 10 s (45 k-points) to 69 s (96 k-points) on 16 vCPUs, summing to 19 min.", "HSE06 single point (24 atoms, 12 k-points, spin-polarised): 29 s on 16 vCPUs (AMD EPYC).", "HSE06 DFPT permittivity and Born charges with their ground state (24 atoms, 12 k-points, further k-points of its own for the field's response, spin-polarised): 6.7 min on 32 vCPUs (Intel Xeon).", "PBEsol+U single point (24 atoms, 24 k-points, spin-polarised): 22 s on 4 vCPUs (AMD EPYC).", "PBEsol+U single point (24 atoms, 90 k-points, spin-polarised): 16 s on 16 vCPUs (AMD EPYC).", "PBEsol+U relaxation (24 atoms, 24 k-points, spin-polarised, 6 steps): 17 s on 16 vCPUs (AMD EPYC).", "PBEsol+U single point with band energies, 2 runs (24 atoms, 90 k-points, spin-polarised): 19 s (bands at 6 k-points) and 25 s (bands at 27 k-points) on 16 vCPUs (AMD EPYC).", "PBEsol+U DFPT Γ-point phonons, permittivity and Born charges with their ground state (24 atoms, 54 k-points, further k-points of its own for the field's response, spin-polarised): 2.1 min on 16 vCPUs (AMD EPYC).", "PBEsol+U single point with Berry-phase polarisation, 3 runs (24 atoms, 45 k-points, spin-polarised): 36 to 56 s each on 4 vCPUs (Intel Xeon), summing to 2.4 min.", "PBEsol+U single point with Berry-phase polarisation, 2 runs (24 atoms, 45 k-points, spin-polarised): 26 to 35 s each on 16 vCPUs (Intel Xeon).", "Together these used 16 vCPU-hours."]}}